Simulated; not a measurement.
{"formula": "Ca3Rh2Ag", "space_group": "P4/mmm", "property": "Bader charges", "method": {"name": "r²SCAN, with Bader's analysis of the density", "program": "our DFT code", "known_error": "In our tests on over 100 crystals, our DFT code's and VASP's mean charges of an element differed by 0.01 e in the median, and by about 0.3 e at most, in perchlorates, where our DFT code's match a calculation with all the electrons."}, "notes": ["A Bader charge is not an oxidation state: in a salt it's usually smaller, and in an alloy it also counts how the atoms share the space.", "Our own script averages the atoms' charges, and gives any maximum of the density on a bond between two like atoms of a non-metal or metalloid to those atoms.", "Electrons between the atoms, as in an electride, count as an atom's unless the density has a maximum there."], "values": {"mean_charges_e": {"Ca": 1.28, "Rh": -1.44, "Ag": -0.94}, "mean_basin_volumes_Å3": {"Ca": 13.4, "Rh": 28.3, "Ag": 30.9}}, "structure": {"cell": {"a": 3.393, "c": 11.098}, "sites": [["Ca", "1a", 0, 0, 0], ["Ca", "2g", 0, 0, 0.3089], ["Rh", "2h", 0.5, 0.5, 0.1602], ["Ag", "1d", 0.5, 0.5, 0.5]], "relaxed_in": "r²SCAN", "starting_structure": "a calculated one from the Alexandria database"}, "ground_state": {"method": "r²SCAN", "program": "our DFT code", "energy_above_hull_meV_per_atom": 64, "magnetic_order": "none"}, "run_times": {"this_property": ["Our DFT code, r²SCAN single point with Bader charges (6 atoms, 726 k-points): 27 s on 4 vCPUs (Intel Xeon)."]}}